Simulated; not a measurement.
{"formula": "K2SnTe3", "space_group": "Cmce", "property": "spin–orbit splittings at the band edges", "method": {"name": "r²SCAN with spin–orbit coupling", "program": "dft", "known_error": "In our tests on 11 semiconductors with no atom heavier than tellurium, r²SCAN's split-off energies were typically 5% under the measured ones (in Carrier and Wei, arXiv:cond-mat/0403409), while its gaps are usually too narrow, and its spin splittings have had only one test against measurement (Sakano et al., arXiv:1205.3005)."}, "notes": ["The bands, and so the gap, were made self-consistent with spin–orbit coupling, with no atom moved.", "The crystal has an inversion, which with time reversal keeps every level twofold, so no band's spins are split.", "Coordinates of k are in the reciprocal axes of the conventional cell.", "The remaining notes are on the crystal's structure and ground state.", "The gap in r²SCAN+rVV10 is typically 20 to 30% too narrow, by our tests.", "With spin–orbit coupling a gap in r²SCAN+rVV10 is usually too narrow, so it needn't be nearer the real one than the gap without."], "caution": "The crystal's structure or ground state is in some doubt; see the notes after the results.", "values": {"r²SCAN_gap_without_the_coupling_eV": 1.23, "r²SCAN_gap_with_the_coupling_eV": 1.07, "valence_top_at": "Γ", "conduction_bottom_at": "zone-boundary point k = (1, 0, 0)", "valence_spin_splitting_meV": 0, "valence_spin_splitting_coefficient_α_eV_Å": 0, "conduction_spin_splitting_meV": 0, "conduction_spin_splitting_coefficient_α_eV_Å": 0}, "structure": {"cell": {"a": 23.043, "b": 8.608, "c": 8.645}, "sites": [["K", "8d", 0.0775, 0, 0], ["K", "8d", 0.2338, 0, 0], ["Sn", "8d", 0.415, 0, 0], ["Te", "8f", 0, 0.1689, 0.3308], ["Te", "16g", 0.1506, 0.1877, 0.6875]], "relaxed_in": "r²SCAN+rVV10", "starting_structure": "a measured one from the Crystallography Open Database"}, "ground_state": {"method": "r²SCAN+rVV10", "program": "dft", "energy_above_hull_meV_per_atom": 0, "magnetic_order": "none"}, "notes_on_the_results": {"notes": ["Without the coupling, neither edge is a threefold level that lies clear of the other bands, so no split-off energy is given.", "The remaining notes are on the crystal's structure and ground state.", "An estimate puts this formula's other structure higher. It rests on a stored DFT result in the DFT code's r²SCAN, shifted by a fit to the scale of the DFT code's r²SCAN+rVV10. Only the shift depends on a structure that a learned potential relaxed.", "The ground state's band edges weren't searched for again with spin–orbit coupling, so its gap with that may be too wide."]}, "run_times": {"this_property": ["r²SCAN single point (24 atoms, 15 k-points): 20 s on 4 vCPUs (AMD EPYC).", "r²SCAN single point (24 atoms, 75 k-points): 12 s on 16 vCPUs (AMD EPYC).", "r²SCAN single point with band energies, 4 runs (24 atoms, 15 k-points): from 10 s (bands at 14 k-points) to 35 s (bands at 53 k-points) on 16 vCPUs, summing to 75 s.", "r²SCAN+SOC single point with band energies (24 atoms, 15 k-points, with a search for the band edges over many further k-points): 53 s on 16 vCPUs (AMD EPYC).", "Together these used 39 vCPU-minutes."]}}